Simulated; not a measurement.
{"formula": "Nb6VRu", "space_group": "I4/mmm", "property": "plasma frequency and Fermi velocity", "method": {"name": "r²SCAN", "program": "The DFT code and BoltzTraP2 26.3.1", "known_error": "In our tests on 28 metals, its plasma frequencies missed the measured ones by 13% in the median and were mostly too high, most of all in the magnets Fe and FeSn, at 1.7 and 2.6 times the measured."}, "notes": ["BoltzTraP2 interpolated the bands from 6562 irreducible k-points. The sums over the Fermi surface are at 300 K, without spin–orbit coupling. The plasma frequency is Drude's, unscreened. All electrons are taken to have one mean free path λ, which isn't calculated. Correlations that make electrons heavier are left out.", "These are the figures of the magnetic order that is given, and can change much with that order.", "The remaining notes are on the crystal's structure and ground state.", "r²SCAN can give a metal moments that are too large, or that the real one lacks, and can choose the wrong order."], "caution": "The crystal's structure or ground state is in some doubt; see the notes after the results.", "structure": {"cell": {"a": 4.562, "c": 12.941}, "sites": [["Nb", "4e", 0, 0, 0.2457], ["Nb", "8g", 0, 0.5, 0.1207], ["V", "2a", 0, 0, 0], ["Ru", "2b", 0, 0, 0.5]], "relaxed_in": "r²SCAN", "starting_structure": "a calculated one from the Alexandria database"}, "values": {"plasma_frequency_eV": 5.5, "rms_fermi_velocity_1e5_m_per_s": 5.05, "resistivity_times_mean_free_path_1e-16_ohm_m2": 8.7, "lowest_plasma_frequency_eV": 4.15, "highest_plasma_frequency_eV": 6.06, "resistivity_times_mean_free_path_along_best_axis_1e-16_ohm_m2": 7.17, "resistivity_times_mean_free_path_along_worst_axis_1e-16_ohm_m2": 15.2}, "ground_state": {"method": "r²SCAN", "program": "dft", "energy_above_hull_meV_per_atom": 32, "magnetic_order": "antiferromagnetic", "kind_of_order_is_decided_in_this_method": false}, "notes_on_the_results": {"notes": ["The plasma frequency is 6.06 eV in the ab plane and 4.15 along c, with a root mean square of 5.50. On their own k-mesh, these sums have 0.77 states per eV and atom at the Fermi level.", "The resistivity times λ is 7.17 × 10⁻¹⁶ Ω m² in the ab plane and 15.2 along c, with a harmonic mean of 8.70.", "The remaining notes are on the crystal's structure and ground state.", "The magnetic order is undecided, since the lowest states are too close to rank with confidence."]}, "run_times": {"this_property": ["r²SCAN single point with band energies, 33 runs (16 atoms, 400 k-points, spin-polarised): from 55 s (bands at 60 k-points) to 2.1 min (bands at 320 k-points) on 16 vCPUs (AMD EPYC), summing to 47 min.", "BoltzTraP2, band interpolation and Boltzmann transport, 5 runs (16 atoms, 30 bands): from 6 s (60 irreducible k-points) to 36 s (2,423 irreducible k-points) on 4 vCPUs (AMD EPYC), summing to 68 s.", "BoltzTraP2, band interpolation and Boltzmann transport (16 atoms, 30 bands, 6,562 irreducible k-points): 2.9 min on 32 vCPUs (AMD EPYC).", "Together these used 14 vCPU-hours."]}}